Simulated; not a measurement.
{"formula": "Ba3In2P4", "space_group": "C2/c", "property": "surface energy and band edges", "of": {"face": "(1 1 0)", "termination": "Ba, with P at 0.44 Å beneath it as cut"}, "method": {"name": "r²SCAN+rVV10 on a slab, with HSE06 for the band edges that are marked so", "program": "dft", "known_error": "In our tests on ten faces, ionisation energies were on average 0.4 eV off in HSE06 and 0.8 in r²SCAN, and up to 1.1 and 1.7 too low (MgO), and seven faces' affinities 0.3 and 0.4 eV off on average, and up to 0.9 and 1.2; the surface energy is untested."}, "notes": ["The cut parts a slightly buckled plane of atoms, and a face that ends in the whole plane can have very different values.", "The cut breaks 9.6 Ba–P (3.21 to 3.31 Å) and 3.2 In–P (2.62 Å) bonds per nm², for the two new faces together.", "The slab is bare and stoichiometric. A learned potential (PET-OMat) chose its cut and starting positions, from which r²SCAN+rVV10 relaxed it, with its middle held. A reconstruction may have been missed.", "The remaining notes are on the crystal's structure and ground state.", "The gap in r²SCAN+rVV10 is typically 20 to 30% too narrow, by our tests."], "caution": "The crystal's structure or ground state is in some doubt; see the notes after the results.", "structure": {"cell": {"a": 14.012, "b": 10.871, "c": 7.07, "beta": 90.14}, "sites": [["Ba", "4e", 0, 0.0989, 0.25], ["Ba", "8f", 0.1225, 0.3705, 0.5438], ["In", "8f", 0.2037, 0.1224, 0.9158], ["P", "8f", 0.1162, 0.3253, 0.027], ["P", "8f", 0.1581, 0.0854, 0.568]], "relaxed_in": "r²SCAN+rVV10", "starting_structure": "a calculated one from the Materials Project", "slab": {"atoms": 54, "thickness_A": 25.8, "surface_cell": {"a": 7.07, "b": 8.87, "gamma": 89.9}}}, "values": {"surface_energy_J_per_m2": 0.78, "ionisation_energy_eV": 3.22, "electron_affinity_eV": 1.75, "ionisation_energy_hse06_eV": 3.37, "electron_affinity_hse06_eV": 1.55, "gap_at_face_eV": 1.48, "tensile_surface_stress_averaged_over_directions_N_per_m": 0.5, "outer_atoms_move_out_from_slab_middle_A": {"Ba": -0.17}}, "ground_state": {"method": "r²SCAN+rVV10", "program": "dft", "energy_above_hull_meV_per_atom": 0, "magnetic_order": "none"}, "notes_on_the_results": {"notes": ["Another cut of this face gives 0.76 J/m².", "The remaining notes are on the crystal's structure and ground state.", "Learned potentials relaxed some other structures of this formula and put them higher, and DFT didn't calculate them, so one may still be lower."]}, "run_times": {"this_property": ["The learned potential PET-OMat, first guess at the structure, which DFT may not use (18 atoms): 10 s on 4 vCPUs (AMD EPYC).", "The learned potential PET-OMat, screening and relaxations of candidate slabs, 3 runs (at most 128 atoms): from 68 s (1 face) to 8.8 min (13 faces) on 16 vCPUs (AMD EPYC), summing to 12 min.", "r²SCAN+rVV10 relaxation in a fixed cell, 8 runs (cell with vacuum): from 22 s (36 atoms, 6 k-points, 5 steps) to 2.2 min (108 atoms, 4 k-points, 5 steps) on 16 vCPUs (AMD EPYC), summing to 8.8 min.", "r²SCAN+rVV10 single point, 20 runs: from 10 s (18 atoms, 36 k-points) to 11 min (108 atoms, 28 k-points, cell with vacuum) on 16 vCPUs (AMD EPYC), summing to 30 min.", "r²SCAN+rVV10 single point, 2 runs (18 atoms): 16 s (3×3×3 k-mesh) and 23 s (32 k-points) on 4 vCPUs (AMD EPYC).", "r²SCAN+rVV10 single point with band energies, 5 runs: from 5 s (18 atoms, 36 k-points, bands at 1 k-point) to 6.2 min (108 atoms, 6 k-points, bands at 17 k-points, cell with vacuum) on 16 vCPUs (AMD EPYC), summing to 13 min.", "r²SCAN+rVV10 single point with band energies (18 atoms, 16 k-points, bands at 1 k-point): 17 s on 4 vCPUs (AMD EPYC).", "HSE06 single point with band energies (18 atoms, 36 k-points, bands at 3 k-points): 26 s on 32 vCPUs (AMD EPYC).", "HSE06 single point, 2 runs (72 atoms, 2 k-points, cell with vacuum): 18 to 47 min each on 32 vCPUs (AMD EPYC).", "HSE06 single point, 2 runs (36 atoms, 4 k-points, cell with vacuum): 8.0 to 17 min each on 16 vCPUs (AMD EPYC).", "Together these used 59 vCPU-hours.", "These runs were for 5 cuts of its faces together."]}}